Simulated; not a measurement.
{"formula": "Mn5GeSi2", "space_group": "Amm2", "property": "electric field gradients and quadrupole couplings", "method": {"name": "r²SCAN", "program": "dft", "known_error": "In our tests on 74 crystals, none a known magnet or with a U, 83 quadrupole couplings lay typically 10% from the measured ones, but small ones can be far off, and in four salts with nearly degenerate d orbitals Fe's Mössbauer splittings were mostly 1.6 to 3 times too large."}, "notes": ["The gradients are for atoms at rest. Vzz is the tensor's principal value of largest size. A coupling is the size of eQVzz/h, for the isotope's tabulated quadrupole moment Q (Stone, IAEA, INDC(NDS)-0833, 2021). A site's number counts its element's sites in the structure's order.", "The gradients are those of the magnetic state, whose order, uneven filling of the orbitals or slight distortion can give a site a gradient or an asymmetry that the structure's symmetry forbids. Where it makes a site's atoms differ, the largest is given. An NQR line leaves out the hyperfine field of that order, which would split it.", "The remaining notes are on the crystal's structure and ground state.", "r²SCAN can give a metal moments that are too large, or that the real one lacks, and can choose the wrong order.", "r²SCAN's large moments on Mn made several metals' volumes over 5% too large in our tests."], "caution": "Some of these results are doubtful; see the notes after them.", "values": {"sites": {"Mn1": {"Vzz_1e21_V_per_m2": -1.38, "asymmetry": 0.44, "Vzz_axis": "along b (towards a neighbouring Ge)", "isotope": "55Mn", "quadrupole_coupling_size_MHz": 11.0, "highest_NQR_line_MHz": 3.2}, "Mn2": {"Vzz_1e21_V_per_m2": -1.95, "asymmetry": 0.46, "Vzz_axis": "along b (towards a neighbouring Si)", "isotope": "55Mn", "quadrupole_coupling_size_MHz": 15.5, "highest_NQR_line_MHz": 4.49}, "Mn3": {"Vzz_1e21_V_per_m2": -1.85, "asymmetry": 0.11, "Vzz_axis": "along its bonds to Ge and Si", "isotope": "55Mn", "quadrupole_coupling_size_MHz": 14.8, "highest_NQR_line_MHz": 4.43}, "Mn4": {"Vzz_1e21_V_per_m2": -2.48, "asymmetry": 0.48, "Vzz_axis": "towards a neighbouring Si", "isotope": "55Mn", "quadrupole_coupling_size_MHz": 19.8, "highest_NQR_line_MHz": 5.69}, "Mn5": {"Vzz_1e21_V_per_m2": -6.31, "asymmetry": 0.03, "Vzz_axis": "along a (towards a neighbouring Mn)", "isotope": "55Mn", "quadrupole_coupling_size_MHz": 50.4, "highest_NQR_line_MHz": 15.1}, "Ge": {"Vzz_1e21_V_per_m2": 8.54, "asymmetry": 0.86, "isotope": "73Ge", "quadrupole_coupling_size_MHz": 40.5, "highest_NQR_line_MHz": 6.32}, "Si1": {"Vzz_1e21_V_per_m2": 3.59, "asymmetry": 0.7}, "Si2": {"Vzz_1e21_V_per_m2": 3.36, "asymmetry": 0.85}, "Si3": {"Vzz_1e21_V_per_m2": 3.38, "asymmetry": 0.83}}}, "structure": {"cell": {"a": 4.881, "b": 12.17, "c": 7.033}, "sites": [["Mn", "2a", 0, 0, 0.0072], ["Mn", "2b", 0.5, 0, 0.5], ["Mn", "4d", 0, 0.1183, 0.3792], ["Mn", "4e", 0.5, 0.1208, 0.1332], ["Mn", "8f", 0.253, 0.1649, 0.7528], ["Ge", "4d", 0, 0.1992, 0.0558], ["Si", "2a", 0, 0, 0.6557], ["Si", "2b", 0.5, 0, 0.8557], ["Si", "4e", 0.5, 0.1988, 0.4518]], "relaxed_in": "r²SCAN", "starting_structure": "a calculated one from the Materials Project"}, "ground_state": {"method": "r²SCAN", "program": "dft", "energy_above_hull_meV_per_atom": 9, "magnetic_order": "ferromagnetic"}, "notes_on_the_results": {"notes": ["By Löwdin's projections, Mn2's d orbitals hold 5.77 electrons, and dxy + dx²−y² − (dxz + dyz)/2 − dz² is −0.08, with z along the axis of Vzz; Mn4's d orbitals hold 5.77 electrons, and dxy + dx²−y² − (dxz + dyz)/2 − dz² is −0.09, with z along the axis of Vzz; Mn5's d orbitals hold 5.99 electrons, and dxy + dx²−y² − (dxz + dyz)/2 − dz² is −0.10, with z along the axis of Vzz. These counts move charge from anions to cations, so they compare only between sites with like neighbours, and to about 0.03 electron. A positive imbalance makes Vzz more positive, but uneven p orbitals, which aren't counted, often outweigh it.", "At Ge, Si1, Si2 and Si3, a coarser mesh of k-points may change the gradient by up to a quarter, or by 0.04 × 10²¹ V/m² where it is small.", "Where the asymmetry is near 1, Vzz's sign and axis say little."]}, "run_times": {"this_property": ["r²SCAN single point with electric field gradients, 2 runs (16 atoms, spin-polarised): 67 s (420 k-points) and 3.0 min (1,053 k-points) on 16 vCPUs (AMD EPYC).", "r²SCAN single point (16 atoms, 420 k-points, spin-polarised): 84 s on 16 vCPUs (AMD EPYC).", "Together these used 87 vCPU-minutes."]}}